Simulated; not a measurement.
{"formula": "SnSbBS4", "space_group": "P2_1", "property": "piezoelectric response", "method": {"name": "r²SCAN+rVV10, from the Berry phases and stresses of strained cells, the Born charges and the vibrations at Γ, at 0 K, with the response to a field in r²SCAN", "program": "dft", "known_error": "In our tests of r²SCAN on three crystals like wurtzite, d₃₃ was 2 to 20% from the measured one, and a soft crystal's coefficients, or those whose electrons' and atoms' parts largely cancel, can be much further off."}, "notes": ["The coefficients are the independent ones of one domain, in Voigt's notation, with x along a and y in the plane of a and b. e is for a held strain, and d for a free crystal. Both change sign in the inverted crystal.", "The values leave out spin–orbit coupling.", "The remaining notes are on the crystal's structure and ground state.", "The gap in r²SCAN+rVV10 is typically 20 to 30% too narrow, by our tests."], "values": {"largest_longitudinal_e_C_per_m2": 0.28, "largest_longitudinal_d_pC_per_N": 10.9, "largest_shear_d_pC_per_N": 23.0, "size_of_hydrostatic_d_pC_per_N": 12.2, "largest_longitudinal_g_mV_m_per_N": 65.1, "largest_thickness_coupling_k2_percent": 1.4, "largest_shear_thickness_coupling_k2_percent": 2.0, "largest_clamped_film_e31f_C_per_m2": 0.62, "largest_harvesting_figure_GPa": 0.87, "e_C_per_m2": {"e14": 0.01, "e16": -0.09, "e21": -0.44, "e22": 0.09, "e23": -0.16, "e25": 0.29, "e34": -0.02, "e36": 0.0}, "d_pC_per_N": {"d14": 4.5, "d16": -9.7, "d21": -9.1, "d22": 1.1, "d23": -4.3, "d25": 22.5, "d34": -5.6, "d36": 0.6}, "elastic_constants_GPa": {"C11": 33.9, "C12": 2.1, "C13": 9.7, "C22": 113, "C23": 0.8, "C33": 35.0, "C44": 4.2, "C55": 11.9, "C66": 9.6, "C15": -4.1, "C25": -0.6, "C35": 3.5, "C46": 1.0}}, "structure": {"cell": {"a": 5.976, "b": 6.22, "c": 9.264, "beta": 108.03}, "sites": [["Sn", "2a", 0.2311, 0, 0.4376], ["Sb", "2a", 0.1975, 0.9277, 0.8389], ["B", "2a", 0.3386, 0.4254, 0.8007], ["S", "2a", 0.0586, 0.4209, 0.8367], ["S", "2a", 0.0884, 0.411, 0.4205], ["S", "2a", 0.4872, 0.1786, 0.7814], ["S", "2a", 0.4945, 0.6712, 0.7931]], "relaxed_in": "r²SCAN+rVV10", "starting_structure": "a guess, made by putting other elements into another crystal's structure, and relaxing or resizing it with learned potentials"}, "ground_state": {"method": "r²SCAN+rVV10", "program": "dft", "energy_above_hull_meV_per_atom": 0, "magnetic_order": "none"}, "notes_on_the_results": {"notes": ["The longitudinal e is largest in size along (x, y, z) = (−0.74, 0.55, 0.39), at −0.28 C/m². Of that, −0.01 comes from the electrons with the atoms held, and −0.27 from the atoms' shifts, to which the vibration at 235 cm⁻¹ (83% S, by kinetic energy) gives −0.19.", "A plate's most nearly longitudinal thickness vibration has a coupling k² of up to 1.4%, with the plate's normal along (x, y, z) = (−0.38, 0.59, 0.71). Along it, the static permittivity with the cell held is 24.1, and the stiffness against stretching is 32 GPa. A shear thickness vibration's k² is up to 2.0%, with the normal along (x, y, z) = (−0.53, 0.71, 0.46). Its motion is along (x, y, z) = (0.88, 0.11, −0.45), with an e of 0.34 C/m² in size and a stiffness at zero field of 21.0 GPa. The static permittivity along that normal is 30.4.", "In a film that its substrate holds in the plane, the transverse coefficient e₃₁,f, which is the charge on its faces for a stretch in the plane, is up to 0.62 C/m² in size, with the film's normal along b. With that normal, e₃₁,f is −0.62 C/m² for a stretch along (x, y, z) = (0.85, 0.00, −0.53), against +0.02 for one across that. Of the −0.62, +0.14 comes from the electrons with the atoms held, and −0.76 from the atoms' shifts. The harvesting figure e₃₁,f²/ε is up to 0.87 GPa, with the normal along b, where the film's relative permittivity is 50.2.", "In size, the largest longitudinal d is 10.9 pC/N, along (x, y, z) = (−0.67, 0.57, 0.49). The largest voltage coefficient g of a plate with electrodes on its faces, which is d over the free crystal's permittivity, both along its normal, is 65.1 mV m/N, along (x, y, z) = (−0.76, 0.36, 0.54). The largest shear coefficient of any cut is 23.0 pC/N in size, with the field along b, and the shear in the plane normal to the field. The hydrostatic coefficient, which is the polarisation that an equal pressure on all sides gives, is 12.2 pC/N in size. For a field along the polar axis, in whichever sense gives the larger result, the least of the three principal strain coefficients is −4.8 pC/N."]}, "run_times": {"this_property": ["r²SCAN+rVV10 finite-difference Γ-point phonons with their ground state (14 atoms, 60 k-points): 4.3 min on 16 vCPUs (AMD EPYC).", "r²SCAN DFPT permittivity and Born charges with their ground state (14 atoms, 60 k-points, further k-points of its own for the field's response): 22 s on 16 vCPUs (AMD EPYC).", "r²SCAN+rVV10 single point with Berry-phase polarisation, 9 runs (14 atoms, 144 k-points): 12 to 19 s each on 16 vCPUs (AMD EPYC), summing to 2.2 min.", "Together these used 1.8 vCPU-hours."]}}